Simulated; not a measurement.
{"reaction": "[La(C₂H₅O₇P₂)(H₂O)₅] ⇌ [La(C₂H₄O₇P₂)(H₂O)₅]⁻ + H⁺", "what": "Loss of a proton from La(III) with 1 × 1-hydroxyethane-1,1-diphosphonate, at a net charge of 0", "ligand": {"name": "1-hydroxyethane-1,1-diphosphonate", "as_a_neutral_molecule": "C₂H₈O₇P₂", "SMILES_without_its_movable_protons,_and_with_its_donors_numbered": "[O-:1]P([O-:2])(=[O:3])C(C)([O-:7])P([O-:4])([O-:5])=[O:6]"}, "about": "An equilibrium in water at 25 °C and infinite dilution, of the sort that decides what wet etches, cleans and polishes dissolve and keep in solution. A complex here has one central atom, and is given in its lowest form found, with whatever number of bound waters that has. Ions and ligands are crossed to fill series, so many of these species would really precipitate, polymerise or react further, or form too slowly to be seen, and none of that is considered.", "series": ["Loss of a proton from M(III) with 1 × 1-hydroxyethane-1,1-diphosphonate, at a net charge of 0", "Loss of a proton from La(III) with 1 × L, at a net charge of 0", "Loss of a proton from La(III) with n × 1-hydroxyethane-1,1-diphosphonate, at a net charge of +2 − 2n", "Loss of a proton from La(III) with 1 × 1-hydroxyethane-1,1-diphosphonate, at a net charge of q"], "method": {"solvent": "There are two models of the water, both inside a continuum. The fuller one gives each solute 12 explicit outer waters, beyond any that are bound to its centre. The other has no outer waters. The continuum has no hydrogen bonds, and hydrates small or highly charged ions too weakly, so without outer waters a reaction that neutralises charge is often too favourable by many powers of ten.", "structures": "The learned potential OrbMol-v2, with a cheap continuum and corrections from DFT, searched the number of bound waters, the donors, the protons' places, the shape and the conformation. The lowest forms were then relaxed in B3LYP-D4 by PySCF, in C-PCM water with SMD's radii, with def2-SVP on H to F, def2-TZVP on heavier atoms (less the main groups' f functions), and diffuse functions on N, chalcogens and halogens. They were ranked by their free energy in ωB97M-V, the main method, less 8 kJ/mol for each bound water, which is our estimate of its gain from outer waters. The lowest was given outer waters, as were any close second and any likely form with one or two more bound waters, which may last only among outer ones. The lowest of those was then taken, by that method and the potential's vibrations, or by DFT's own where those were in doubt. It's used in every method. The model with no outer waters uses the form from which that cluster was begun, which needn't be its own lowest. Except under its clusters, a species is described below as it is with no outer waters.", "outer_waters": "The learned potential searched about 250 arrangements of the outer waters on that form, and B3LYP-D4 relaxed the whole of the likeliest cluster in which the solute keeps its protons and ligands. Its vibrations are from one-sided differences of DFT's forces, less the potential's estimate of their anharmonic error. A solute X has the chemical potential of X(H₂O)₁₂, less that of (H₂O)₁₂ at a twelfth of the liquid's concentration. One minimum so stands for the liquid's many arrangements. Bound waters may come off as it relaxes, which leaves more than 12 outer ones, and those further ones are subtracted at water's own chemical potential. The solute's conformation isn't searched again among the waters, so it may keep an inner hydrogen bond that they would really open. A free ligand, or an ion with only water's ligands, usually has the mean of two or three independent searches. Any CCSD(T) value with outer waters is ωB97M-V's, plus what CCSD(T) changes in the reaction without them, in which each proton is for this counted as H₃O⁺ less H₂O. There is none if a species has another form among the waters.", "free_energies": "All methods share the terms for nuclear motion: a rigid rotor with B3LYP-D4's unscaled harmonic vibrations, from differences of its forces, with Grimme's free-rotor entropy for modes under about 100 cm⁻¹. Small imaginary wavenumbers, which waters' nearly free turns often give, count as real. The terms include the spin's multiplicity and the symmetry number, which for a complex and its clusters is that of its donors on the nearest ideal polyhedron, halved if it's chiral and its ligand isn't. A linear complex has the whole molecule's, if that is larger. Other forms, conformers and orbital degeneracy aren't counted. Solutes are at 1 mol/L, and water is the pure liquid.", "stand_ins": "So it searched again, with a closed-shell element standing in for the centre, for the forms and outer waters of [La(C₂H₅O₇P₂)(H₂O)₅], and for the forms and outer waters of [La(C₂H₄O₇P₂)(H₂O)₅]⁻. DFT relaxed both results with the real element, and the second was taken if it was clearly lower or a new form.", "energies": "Final energies are single points by PySCF, in the def2-TZVPD basis with density fitting, in SMD's continuum of water at 25 °C, with SMD18's radii for Br and I and at least 2 Å for each metal. Elements past Kr have def2's scalar-relativistic core potentials, and there is no other relativity, no spin–orbit coupling and no counterpoise correction. The second continuum is C-PCM, with 1.2 times the van der Waals radii (1.32 Å for H, and at least 2.4 Å for metals) and no surface tensions. The values in a vacuum are on the same structures. There most ions with two or more negative charges don't bind their last electrons, which only the basis holds in.", "water": "With outer waters, a water molecule's chemical potential is the step from (H₂O)₁₂ to (H₂O)₁₃, by the means of about 16 searches of each. Without them, it's that of one molecule in the continuum, at 55.34 mol/L.", "protons": "With outer waters, the proton's chemical potential is calculated, as the step from (H₂O)₁₂ to H⁺(H₂O)₁₂. Without them it isn't calculated: its hydration free energy is −1112.5 kJ/mol, which Tissandier and colleagues derived from measurements (as given by Kelly, Cramer and Truhlar, J. Phys. Chem. B 111, 408).", "properties": "Charges, spins and Wiberg's bond orders are of ωB97M-V's orbitals in SMD, in intrinsic atomic orbitals that are built on the free atoms' Hartree–Fock orbitals. The frontier levels are that calculation's too, where the lowest empty one is often a diffuse state, and the dipole is about the centre of mass.", "tests": "Of 464 species that were searched again with twice the starts, 13 came out over 14 kJ/mol lower with outer waters, which is 2.5 powers of ten in a constant, and 13 as much higher. The largest fall was 25 kJ/mol. Of 925 searches of outer waters on ions that had several, 1 ended over 25 kJ/mol above their middle one, or the lower of two. Such a stray is left out, but wouldn't be noticed in a complex with a ligand, which nearly always has only one. In 189 reactions with no outer waters, ωB97M-V/def2-QZVPPD was 2.9 kJ/mol from the main method on average (4.2% of their free energies' mean size). In 189 reactions with no outer waters, ωB97M-V by Psi4 was 0.9 kJ/mol from the main method on average (1.3% of their free energies' mean size).", "runs": "The runs below include those on rival forms, whose warnings needn't apply to the forms that are used."}, "results": [{"model": "with 12 outer waters", "equation": "[La(C₂H₅O₇P₂)(H₂O)₅] ⇌ [La(C₂H₄O₇P₂)(H₂O)₅]⁻ + H⁺", "known_error": "Against 183 pKa values of complexes and oxoacids that were measured, or follow from measured constants, ωB97M-V's values with 12 outer waters were 1.6 powers of ten off on average (26% of their mean size), with a mean error of −0.3. The other methods' average misses were: PBE0-D3(BJ) 2.2, r²SCAN-D4 2.6, CCSD(T) 2.1 (on 81). Between like-charged cases that differ only in the ion or the ligand, the 1548 changes were off by 55% of their measured mean size, and 90% of the 1221 of a power of ten or more had the right sign. Within one oxidation state, the 563 changes were off by 80% of their measured mean size, and 85% of the 362 of a power of ten or more had the right sign. The check of ωB97M-V, whose marks were 2 powers of ten, 50% and 85%, was missed. For the 50 with this case's charges, the mean error was −1.0, with a standard deviation of 2.2. For the 4 with this ligand, the mean error was +0.4. Too few have this ion to give an error for those.", "scatter": "Independent searches of one solute's outer waters scatter by about 6 kJ/mol, which here is a standard deviation of about 1.4 in the value.", "pKa": {"ωB97M-V": 5.0, "PBE0-D3(BJ)": 4.4, "r²SCAN-D4": 3.5}, "agreement": "The 3 methods agree in sign, and span 1.5, or 30% of ωB97M-V's value. They share the structures and the model of the water, whose errors aren't in that spread."}, {"model": "with no outer waters", "equation": "[La(C₂H₅O₇P₂)(H₂O)₅] ⇌ [La(C₂H₄O₇P₂)(H₂O)₅]⁻ + H⁺", "known_error": "Against 184 pKa values of complexes and oxoacids that were measured, or follow from measured constants, ωB97M-V's values with no outer waters were 3.7 powers of ten off on average (61% of their mean size), with a mean error of −1.6. The other methods' average misses were: PBE0-D3(BJ) 3.7, r²SCAN-D4 3.6, LC-ωPBE-D3(BJ) 3.8, CCSD(T) 4.3 (on 98). Between like-charged cases that differ only in the ion or the ligand, the 1583 changes were off by 91% of their measured mean size, and 87% of the 1256 of a power of ten or more had the right sign. Within one oxidation state, the 564 changes were off by 118% of their measured mean size, and 85% of the 363 of a power of ten or more had the right sign. The check of ωB97M-V, whose marks were 2 powers of ten, 50% and 85%, was missed. For the 51 with this case's charges, the mean error was −1.4, with a standard deviation of 3.9. For the 4 with this ligand, the mean error was +0.4. Too few have this ion to give an error for those.", "pKa": {"ωB97M-V": 9.7, "PBE0-D3(BJ)": 11.9, "r²SCAN-D4": 10.4, "LC-ωPBE-D3(BJ)": 12.3}, "agreement": "The 4 methods agree in sign, and span 2.6, or 27% of ωB97M-V's value. They share the structures and the model of the water, whose errors aren't in that spread.", "in_another_continuum": {"ωB97M-V in C-PCM": 12.3}}], "free_energy's_parts_kJ_per_mol": {"ωB97M-V energy in a vacuum": 1435.4, "ωB97M-V SMD solvation": -232.1, "the protons' cited hydration": -1112.5, "B3LYP-D4 nuclear motion, with spin and symmetry": -35.5, "total with no outer waters": 55.3, "ωB97M-V change to the model with outer waters": -26.9, "total with 12 outer waters": 28.4}, "species": [{"species": "[La(C₂H₅O₇P₂)(H₂O)₅]", "spin": "singlet", "coordination_number": 8, "shape": "distorted dodecahedral", "bonds_to_the_centre": [{"donor": "phosphoryl O of C₂H₅O₇P₂", "B3LYP-D4_lengths_Å": [2.507, 2.557, 2.619], "ωB97M-V_bond_orders": [0.36, 0.35, 0.28]}, {"donor": "H₂O", "B3LYP-D4_lengths_Å": [2.64, 2.643, 2.671, 2.673, 2.674], "ωB97M-V_bond_orders": [0.25, 0.26, 0.24, 0.24, 0.23]}], "ωB97M-V_charges_e": {"La": 1.69, "C₂H₅O₇P₂": -2.26, "H₂O, on average": 0.11}, "the_ligands'_movable_protons_are_on": {"alcohol O": 1, "phosphoryl O": 1}, "most_positive_proton": {"on": "O", "ωB97M-V_charge_e": 0.428, "B3LYP-D4_bond_length_Å": 0.971}, "ωB97M-V_levels_eV": {"highest filled": -9.272, "lowest empty": 0.37}, "ωB97M-V_dipole_D": 33.92, "ωB97M-V_SMD_solvation_energy_kJ_per_mol": -478.7, "B3LYP-D4_zero_point_energy_kJ_per_mol": 561.3, "symmetry_number": 0.5, "searched": {"relaxations by the learned potential": 616, "constitutions ranked by DFT": 64, "forms that DFT began to relax": 18}, "other_forms": [{"form": "[La(C₂H₅O₇P₂)(H₂O)₇]", "spin": "singlet", "shape": "tricapped trigonal prismatic", "donors": {"phosphoryl O of C₂H₅O₇P₂": 2, "H₂O": 7}, "the_ligands'_movable_protons_are_on": {"alcohol O": 1, "phosphoryl O": 1}, "free_energy_above_it_with_no_outer_waters_kJ_per_mol": {"ωB97M-V": 16.5, "PBE0-D3(BJ)": 14.8, "r²SCAN-D4": 9.8, "LC-ωPBE-D3(BJ)": 21.4}}, {"form": "[La(C₂H₅O₇P₂)(H₂O)₆]", "spin": "singlet", "shape": "dodecahedral", "donors": {"phosphoryl O of C₂H₅O₇P₂": 2, "H₂O": 6}, "the_ligands'_movable_protons_are_on": {"alcohol O": 1, "phosphoryl O": 1}, "free_energy_above_it_with_no_outer_waters_kJ_per_mol": {"ωB97M-V": 12.3, "PBE0-D3(BJ)": 10.2, "r²SCAN-D4": 7.5, "LC-ωPBE-D3(BJ)": 14.5}}], "B3LYP-D4_harmonic_wavenumbers_cm⁻¹": "17i 43 50 55 60 66 74 80 86 91 93 103 111 119 129 142 145 156 167 183 201 203 209 217 224 227 232 235 243 248 250 266 282 293 297 299 307 330 351 353 356 370 390 405 446 454 460 485 510 534 544 629 642 779 801 835 909 949 983 1001 1037 1069 1112 1123 1143 1157 1311 1382 1433 1445 1560 1563 1566 1567 1588 3038 3121 3141 3361 3533 3708 3748 3758 3759 3761 3809 3811 3837 3839 3840", "B3LYP-D4_atoms_Å": "La 0.000 0.000 0.000; O -0.480 2.418 -0.677; P 0.946 2.822 -1.123; O 1.723 1.498 -1.284; O 1.013 3.770 -2.290; C 1.673 3.646 0.390; C 2.885 4.511 0.062; O 0.659 4.497 0.967; P 2.095 2.369 1.661; O 0.877 1.473 1.829; O 2.313 3.219 3.018; O 3.393 1.662 1.394; H 3.670 3.912 -0.421; H 2.592 5.319 -0.623; H 3.305 4.960 0.975; O -0.412 -2.640 -0.053; O -1.366 -0.619 2.177; O 0.764 -0.731 -2.456; O -2.432 -0.172 -1.012; O 2.488 -0.823 0.514; H -0.192 4.030 0.893; H 1.538 3.749 3.274; H -0.227 -3.133 0.762; H 0.035 -3.138 -0.755; H -0.923 -0.466 3.027; H -1.767 -1.499 2.249; H 1.353 0.056 -2.452; H 1.350 -1.500 -2.536; H -2.713 -1.036 -1.353; H -2.644 0.461 -1.716; H 2.561 -1.471 1.231; H 2.943 -0.009 0.848", "forms_compared_with_outer_waters": {"about": "Each is from its own search, and as DFT left it. Their free energies are by ωB97M-V and the learned potential's vibrations, and are unsure by about 10 kJ/mol. ", "forms": [{"form": "[La(C₂H₅O₇P₂)(H₂O)₅]", "spin": "singlet", "shape": "dodecahedral", "donors": {"phosphoryl O of C₂H₅O₇P₂": 3, "H₂O": 5}, "the_ligands'_movable_protons_are_on": {"alcohol O": 1, "phosphoryl O": 1}, "free_energy_kJ_per_mol": 0}, {"form": "[La(C₂H₅O₇P₂)(H₂O)₆]", "spin": "singlet", "shape": "square antiprismatic", "donors": {"phosphoryl O of C₂H₅O₇P₂": 2, "H₂O": 6}, "the_ligands'_movable_protons_are_on": {"alcohol O": 1, "phosphoryl O": 1}, "free_energy_kJ_per_mol": 1}]}, "its_clusters_with_outer_waters": [{"hydrogen_bonds_given_to_the_outer_waters": 9, "hydrogen_bonds_taken_from_them": 9, "ωB97M-V_charge_on_them_e": -0.04, "B3LYP-D4_bonds_to_the_centre_Å": {"phosphoryl O of C₂H₅O₇P₂": [2.571, 2.577, 2.603], "H₂O": [2.628, 2.63, 2.636, 2.668, 2.696]}, "ωB97M-V_chemical_potential_less_that_with_no_outer_waters_kJ_per_mol": -45.3}], "the_first_cluster's_B3LYP-D4_atoms_Å": "La 0.000 0.000 0.000; O -0.757 2.477 -0.266; P 0.621 3.063 -0.635; O 1.544 1.857 -0.882; O 0.591 4.088 -1.747; C 1.237 3.803 0.953; C 2.354 4.817 0.736; O 0.143 4.468 1.611; P 1.798 2.425 2.068; O 0.717 1.354 2.073; O 1.872 3.107 3.526; O 3.191 1.941 1.767; H 3.193 4.360 0.195; H 1.975 5.663 0.144; H 2.726 5.200 1.699; O 0.162 -2.630 -0.025; O -1.691 -0.709 1.883; O 0.385 -0.565 -2.579; O -2.453 -0.125 -0.940; O 2.620 -0.498 0.396; H -0.658 3.930 1.481; H 1.031 3.499 3.820; H 0.580 -2.886 0.843; H 0.763 -2.914 -0.752; H -1.165 -0.927 2.682; H -2.126 -1.529 1.574; H 1.119 -0.011 -2.945; H 0.708 -1.491 -2.640; H -2.710 -1.063 -0.831; H -2.437 0.080 -1.907; H 2.971 -1.191 1.003; H 2.943 0.349 0.779; O -3.191 3.250 -1.043; H -3.716 2.436 -1.072; H -2.302 2.961 -0.701; O 1.816 3.630 -4.166; H 2.572 4.229 -4.246; H 1.422 3.830 -3.280; O 1.177 -3.092 2.438; H 0.841 -2.318 2.944; H 2.141 -2.916 2.382; O 2.483 1.080 -3.214; H 2.226 1.421 -2.313; H 2.344 1.871 -3.779; O 1.713 -2.978 -2.263; H 1.885 -3.742 -2.832; H 2.547 -2.438 -2.244; O 4.280 0.151 3.543; H 3.883 0.823 2.934; H 3.798 0.253 4.377; O -1.641 3.386 -3.388; H -0.827 3.642 -2.902; H -2.331 3.426 -2.689; O -2.566 -2.720 0.099; H -3.015 -3.576 0.032; H -1.604 -2.898 -0.027; O 3.744 -1.186 -2.034; H 3.418 -0.895 -1.149; H 3.474 -0.454 -2.624; O 0.341 -0.766 3.725; H 0.359 -0.557 4.670; H 0.584 0.065 3.245; O 3.781 -2.173 2.247; H 4.616 -2.593 1.994; H 4.021 -1.381 2.797; O -1.953 0.585 -3.556; H -1.088 0.160 -3.368; H -1.776 1.554 -3.525"}, {"species": "[La(C₂H₄O₇P₂)(H₂O)₅]⁻", "spin": "singlet", "coordination_number": 8, "shape": "distorted dodecahedral", "bonds_to_the_centre": [{"donor": "phosphoryl O of C₂H₄O₇P₂", "B3LYP-D4_lengths_Å": [2.479, 2.551, 2.617], "ωB97M-V_bond_orders": [0.38, 0.34, 0.28]}, {"donor": "H₂O", "B3LYP-D4_lengths_Å": [2.634, 2.654, 2.669, 2.699, 2.701], "ωB97M-V_bond_orders": [0.26, 0.25, 0.23, 0.22, 0.22]}], "ωB97M-V_charges_e": {"La": 1.7, "C₂H₄O₇P₂": -3.15, "H₂O, on average": 0.09}, "the_ligands'_movable_protons_are_on": {"alcohol O": 1}, "most_positive_proton": {"on": "O", "ωB97M-V_charge_e": 0.427, "B3LYP-D4_bond_length_Å": 0.97}, "ωB97M-V_levels_eV": {"highest filled": -8.826, "lowest empty": 0.427}, "ωB97M-V_dipole_D": 39.58, "ωB97M-V_SMD_solvation_energy_kJ_per_mol": -710.8, "B3LYP-D4_zero_point_energy_kJ_per_mol": 537.0, "symmetry_number": 0.5, "searched": {"relaxations by the learned potential": 1232, "constitutions ranked by DFT": 128, "forms that DFT began to relax": 29}, "other_forms": [{"form": "[La(C₂H₄O₇P₂)(H₂O)₄]⁻", "spin": "singlet", "shape": "pentagonal bipyramidal", "donors": {"phosphoryl O of C₂H₄O₇P₂": 3, "H₂O": 4}, "the_ligands'_movable_protons_are_on": {"alcohol O": 1}, "free_energy_above_it_with_no_outer_waters_kJ_per_mol": {"ωB97M-V": -8.6, "PBE0-D3(BJ)": -9.0, "r²SCAN-D4": -6.4, "LC-ωPBE-D3(BJ)": -11.8}}, {"form": "[La(C₂H₅O₇P₂)(OH)(H₂O)₆]⁻", "spin": "singlet", "shape": "capped square antiprismatic", "donors": {"phosphoryl O of C₂H₅O₇P₂": 2, "H₂O": 6, "OH": 1}, "the_ligands'_movable_protons_are_on": {"phosphoryl O": 1, "alcohol O": 1}, "free_energy_above_it_with_no_outer_waters_kJ_per_mol": {"ωB97M-V": 29.1, "PBE0-D3(BJ)": 24.2, "r²SCAN-D4": 18.5, "LC-ωPBE-D3(BJ)": 34.1}}], "B3LYP-D4_harmonic_wavenumbers_cm⁻¹": "36 42 49 52 62 70 74 78 98 104 108 121 140 154 162 183 188 190 200 202 212 223 228 234 238 242 251 266 279 283 292 300 307 328 338 344 348 374 388 398 404 463 481 486 522 525 537 540 555 604 632 779 792 899 929 968 987 1005 1010 1063 1093 1108 1114 1131 1314 1377 1432 1444 1556 1568 1570 1576 1600 2962 3034 3114 3134 3461 3591 3685 3699 3760 3808 3810 3813 3815 3839", "B3LYP-D4_atoms_Å": "La 0.000 0.000 0.000; O -0.924 2.198 -0.677; P -0.918 2.802 -2.103; O 0.509 2.802 -2.678; O -1.600 4.154 -2.160; C -1.865 1.606 -3.193; C -3.365 1.883 -3.176; O -1.397 1.822 -4.548; P -1.549 -0.180 -2.760; O -2.127 -0.424 -1.342; O -2.149 -1.047 -3.842; O -0.015 -0.319 -2.597; H -3.900 1.172 -3.825; H -3.768 1.787 -2.158; H -3.570 2.903 -3.534; O 1.172 -2.181 -1.081; O -2.264 -0.023 1.413; O 0.736 -1.376 2.147; O 2.009 1.309 -1.090; O 0.374 2.055 1.710; H -0.438 1.977 -4.491; H 0.722 -3.027 -0.932; H 0.811 -1.832 -1.930; H -2.393 -0.764 2.026; H -2.821 -0.226 0.639; H 0.954 -2.313 2.019; H 0.150 -1.354 2.921; H 1.518 1.919 -1.727; H 2.476 1.895 -0.475; H -0.133 2.608 1.079; H -0.157 2.033 2.521", "forms_compared_with_outer_waters": {"about": "Each is from its own search, and as DFT left it. Their free energies are by ωB97M-V and B3LYP-D4's vibrations, since the learned potential's were in doubt here.", "forms": [{"form": "[La(C₂H₄O₇P₂)(H₂O)₅]⁻", "spin": "singlet", "shape": "square antiprismatic", "donors": {"phosphoryl O of C₂H₄O₇P₂": 3, "H₂O": 5}, "the_ligands'_movable_protons_are_on": {"alcohol O": 1}, "free_energy_kJ_per_mol": 0}, {"form": "[La(C₂H₄O₇P₂)(H₂O)₄]⁻", "spin": "singlet", "shape": "capped trigonal prismatic", "donors": {"phosphoryl O of C₂H₄O₇P₂": 3, "H₂O": 4}, "the_ligands'_movable_protons_are_on": {"alcohol O": 1}, "free_energy_kJ_per_mol": 16}, {"form": "[La(C₂H₅O₇P₂)(OH)(H₂O)₅]⁻", "spin": "singlet", "shape": "square antiprismatic", "donors": {"phosphoryl O of C₂H₅O₇P₂": 2, "H₂O": 5, "OH": 1}, "the_ligands'_movable_protons_are_on": {"phosphoryl O": 1, "alcohol O": 1}, "free_energy_kJ_per_mol": 21}]}, "its_clusters_with_outer_waters": [{"hydrogen_bonds_given_to_the_outer_waters": 7, "hydrogen_bonds_taken_from_them": 11, "ωB97M-V_charge_on_them_e": -0.32, "B3LYP-D4_bonds_to_the_centre_Å": {"phosphoryl O of C₂H₄O₇P₂": [2.56, 2.582, 2.598], "H₂O": [2.633, 2.634, 2.645, 2.654, 2.687]}, "ωB97M-V_chemical_potential_less_that_with_no_outer_waters_kJ_per_mol": -79.3}], "the_first_cluster's_B3LYP-D4_atoms_Å": "La 0.000 0.000 0.000; O -1.102 2.092 -0.983; P -1.137 2.546 -2.466; O 0.292 2.730 -2.987; O -1.989 3.801 -2.640; C -1.956 1.166 -3.430; C -3.477 1.296 -3.350; O -1.603 1.290 -4.820; P -1.446 -0.502 -2.784; O -2.072 -0.666 -1.389; O -1.887 -1.569 -3.776; O 0.078 -0.460 -2.556; H -3.963 0.443 -3.847; H -3.818 1.331 -2.307; H -3.799 2.221 -3.850; O 0.257 -2.653 -0.335; O -1.807 -0.968 1.686; O 2.253 -0.490 1.296; O 1.887 1.440 -1.141; O -0.048 1.583 2.104; H -0.643 1.135 -4.933; H -0.057 -3.178 0.418; H -0.159 -3.066 -1.141; H -1.796 -0.548 2.559; H -2.700 -0.756 1.307; H 2.676 -1.256 0.831; H 2.157 -0.763 2.221; H 1.404 1.944 -1.842; H 2.277 2.125 -0.550; H 0.103 2.489 1.755; H -0.944 1.645 2.517; O -4.231 4.319 -1.279; H -3.397 4.147 -1.800; H -4.157 5.238 -0.980; O 3.016 -2.555 -0.294; H 3.398 -3.355 0.096; H 2.052 -2.744 -0.386; O -3.370 2.374 0.479; H -3.817 3.109 0.000; H -2.536 2.241 -0.041; O -4.403 -2.522 -3.291; H -3.497 -2.165 -3.471; H -4.639 -2.143 -2.432; O 0.068 3.929 0.632; H -0.513 4.682 0.815; H -0.410 3.350 -0.018; O -0.855 -3.797 -2.531; H -1.235 -3.055 -3.069; H -0.161 -4.182 -3.088; O 2.764 3.489 0.504; H 1.829 3.776 0.622; H 3.042 3.176 1.378; O -4.078 -0.300 0.299; H -3.465 -0.475 -0.460; H -4.012 0.677 0.397; O -2.590 2.026 3.053; H -3.100 1.275 3.393; H -2.962 2.202 2.152; O 1.267 0.810 -4.665; H 0.993 0.152 -3.984; H 1.108 1.642 -4.163; O -2.239 4.963 -5.044; H -2.505 5.879 -4.875; H -2.190 4.538 -4.144; O 0.581 4.538 -5.046; H 0.528 3.897 -4.297; H -0.357 4.788 -5.181"}], "run_times": ["a search by a learned potential (OrbMol-v2, with a cheap continuum), with single points and forces by B3LYP-D4 in C-PCM water in PySCF, 3 runs (37 to 41 atoms): 1,810 to 1,889 s each on 16 vCPUs (AMD EPYC).", "relaxation of the likeliest forms by B3LYP-D4 in C-PCM water, in PySCF, 6 runs (34 to 40 atoms): 2,345 to 4,958 s each on 16 vCPUs (AMD EPYC).", "a search by a learned potential (OrbMol-v2, with a cheap continuum and a closed-shell stand-in for the centre), with single points and forces by B3LYP-D4 in C-PCM water in PySCF, 3 runs (37 to 41 atoms): 1,373 to 3,152 s each on 16 vCPUs (AMD EPYC, Intel Xeon).", "a search by a learned potential (OrbMol-v2, with a cheap continuum), with single points by B3LYP-D4 in C-PCM water in PySCF (3 atoms): 18 s on 8 vCPUs (AMD EPYC).", "relaxation of the likeliest forms by B3LYP-D4 in C-PCM water, in PySCF (3 atoms): 17 s on 4 vCPUs (AMD EPYC).", "vibrations by B3LYP-D4 in C-PCM water, in PySCF (3 atoms): 5 s on 4 vCPUs (AMD EPYC).", "def2-TZVPD single points in PySCF, in four functionals in SMD water, and in ωB97M-V also in C-PCM and a vacuum (3 atoms): 11 s on 4 vCPUs (AMD EPYC).", "def2-TZVPD single points in PySCF, in four functionals in SMD water, and in ωB97M-V also in C-PCM and a vacuum, 12 runs (28 to 32 atoms): 874 to 1,940 s each on 8 vCPUs (AMD EPYC, Intel Xeon).", "def2-TZVPD single points in PySCF, in four functionals in SMD water, and in ωB97M-V also in C-PCM and a vacuum, 7 runs (34 to 38 atoms): 813 to 1,685 s each on 16 vCPUs (AMD EPYC).", "vibrations by B3LYP-D4 in C-PCM water, in PySCF, 8 runs (28 to 38 atoms): 775 to 2,561 s each on 32 vCPUs (AMD EPYC, Intel Xeon).", "a search of outer waters by a learned potential (OrbMol-v2, with a cheap continuum), 6 runs (64 to 74 atoms): 960 to 2,715 s each on 32 vCPUs (AMD EPYC, Intel Xeon).", "relaxation with outer waters by B3LYP-D4 in C-PCM water, in PySCF, 12 runs (64 to 74 atoms): 1,412 to 7,594 s each on 32 vCPUs (AMD EPYC, Intel Xeon).", "a search of outer waters by a learned potential (OrbMol-v2, with a cheap continuum), with a closed-shell stand-in for the centre, 6 runs (64 to 74 atoms): 1,480 to 4,043 s each on 32 vCPUs (AMD EPYC, Intel Xeon).", "def2-TZVPD single points in PySCF, in three functionals in SMD water, 5 runs (67 to 74 atoms): 1,138 to 1,356 s each on 60 vCPUs (AMD EPYC, Intel Xeon).", "vibrations with outer waters by B3LYP-D4 in C-PCM water, in PySCF, 28 runs (64 to 73 atoms): 2,555 to 8,520 s each on 32 vCPUs (AMD EPYC, Intel Xeon).", "a search for forms with more bound waters by a learned potential (OrbMol-v2, with a cheap continuum), with single points by B3LYP-D4 in C-PCM water in PySCF (34 atoms): 100 s on 16 vCPUs (Intel Xeon).", "def2-TZVPD single points in PySCF, in three functionals in SMD water (64 atoms): 1,364 s on 32 vCPUs (Intel Xeon)."]}